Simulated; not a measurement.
{"formula": "Fe7C3", "space_group": "Pnma", "property": "relaxed structure and ground state", "method": {"name": "PBE+D3", "program": "dft", "in_general": "The crystal is relaxed with density functional theory in a plane-wave PAW code, using PBE+D3, with spin. That is PBE, a GGA functional, with the D3(BJ) correction for dispersion forces. DFT starts from a learned potential's guess (PET-MAD or PET-OMat) where that lies near the starting structure, and from the starting structure too where the guess goes far. A few collinear magnetic orders are tried wherever a moment survives, and the relaxation keeps the starting symmetry unless such an order lowers it. All this is at 0 K, for perfectly ordered crystals, without zero-point energy, spin–orbit coupling or a Hubbard U."}, "values": {"volume_Å3_per_atom": 8.84, "density_g_per_cm3": 8.02, "formation_energy_eV_per_atom": 0.018, "band_gap_eV": 0.0, "magnetic_order": "ferromagnetic", "net_spin_moment_μB_per_formula_unit": 11.58, "largest_atomic_spin_moment_μB": 1.81}, "structure": {"cell": {"a": 4.472, "b": 6.795, "c": 11.634}, "sites": [["Fe", "4c", 0.0787, 0.25, 0.1276], ["Fe", "4c", 0.2712, 0.25, 0.9124], ["Fe", "4c", 0.2901, 0.25, 0.6993], ["Fe", "8d", 0.0618, 0.0639, 0.3086], ["Fe", "8d", 0.249, 0.5663, 0.0159], ["C", "4c", 0.4692, 0.25, 0.0618], ["C", "8d", 0.04, 0.0269, 0.8524]], "relaxed_in": "PBE+D3", "starting_structure": "a calculated one from the Materials Project", "before_relaxation": {"space_group": "Pnma", "cell": {"a": 4.517, "b": 6.857, "c": 11.762}, "sites": [["Fe", "4c", 0.077, 0.25, 0.1279], ["Fe", "4c", 0.2754, 0.25, 0.9123], ["Fe", "4c", 0.3022, 0.25, 0.6994], ["Fe", "8d", 0.058, 0.0637, 0.309], ["Fe", "8d", 0.2476, 0.5663, 0.0162], ["C", "4c", 0.4674, 0.25, 0.0613], ["C", "8d", 0.0436, 0.0261, 0.8521]]}}, "notes_on_the_results": {"notes": ["Relaxed Fe₇C₃: space group Pnma, 40 atoms in the primitive cell, 8.84 Å³ per atom, 8.02 g/cm³", "Neighbours: Fe1 has 3 C (1 at 1.91 and 2 at 1.97 Å) and 11 Fe at 2.46 to 2.74 Å. Fe2 has 3 C (1 at 1.95 and 2 at 1.96 Å) and 12 Fe at 2.47 to 2.77 Å. Fe3 has 4 C (2 at 1.98 and 2 at 2.59 Å, the nearest two 100° apart) and 11 Fe at 2.48 to 2.66 Å. Fe4 has 3 C (1 at 1.95, 1 at 2.01 and 1 at 2.02 Å) and 11 Fe at 2.46 to 2.74 Å. Fe5 has 4 C at 1.99 to 2.42 Å and 11 Fe at 2.43 to 2.77 Å. C1 has 8 Fe (6 at 1.91 to 2.01 and 2 at 2.42 Å). C2 has 8 Fe (7 at 1.95 to 2.21 and 1 at 2.59 Å).", "Formation energy: 0.018 eV per atom, from ferromagnetic bcc Fe (space group Im-3m) and graphite (space group P6_3/mmc).", "Magnetism: ferromagnetic, with a net moment of 11.58 μB per formula unit (μ₀M = 1.527 T). The moments within atomic spheres, whose radii are about 0.4 of each atom's shortest bond and so grow with it, are Fe1 1.39, Fe2 1.55, Fe3 1.62, Fe4 1.58, Fe5 1.81, C1 −0.09, C2 −0.10 μB.", "This is the lowest state found from 41 collinear starts. On the structure relaxed from parallel spins, rougher runs with fewer k-points give the states these energies in meV per Fe, by the share of pairs that are opposed: parallel, 0; none of Fe5–Fe5 at 2.43 Å, all of Fe1–Fe4 at 2.46 Å and none of Fe2–Fe5 at 2.47 Å, +36; half of Fe5–Fe5 at 2.43 Å, half of Fe1–Fe4 at 2.46 Å and half of Fe2–Fe5 at 2.47 Å, +41; all of Fe5–Fe5 at 2.43 Å, none of Fe1–Fe4 at 2.46 Å and all of Fe2–Fe5 at 2.47 Å, +46. With each relaxed and with the full k-points, the best other state lies 33 meV per Fe higher. The list leaves out further states, from +58 up.", "Band gap (PBE+D3): none, so it is a metal. The density of states at the Fermi level, averaged over about 0.1 eV, is 0.77 per eV per atom. Its spin polarisation is 39%, in favour of the minority spin."]}, "run_times": {"this_calculation": ["The learned potential PET-OMat, first guess at the structure, which DFT may not use (40 atoms): 9 s on 4 vCPUs (AMD EPYC).", "PBE+D3 single point, 2 runs (40 atoms): 44 s (30 k-points, spin-polarised) and 56 s (96 k-points, light settings) on 4 vCPUs.", "PBE+D3 single point, 14 runs (spin-polarised): from 21 s (40 atoms, 96 k-points, light settings) to 2.7 min (40 atoms, 240 k-points) on 16 vCPUs, summing to 15 min.", "PBE+D3 relaxation, 2 runs (40 atoms, 126 k-points, spin-polarised): 85 s (6 steps) and 2.2 min (7 steps) on 16 vCPUs.", "PBE+D3 single point, with its SCF unconverged, 14 runs (spin-polarised, light settings): from 2.9 min (40 atoms, 96 k-points) to 8.7 min (80 atoms, 48 k-points) on 16 vCPUs (AMD EPYC), summing to 79 min.", "PBE+D3 single point, 19 runs (spin-polarised, light settings): from 1.9 min (40 atoms, 96 k-points) to 33 min (80 atoms, 48 k-points) on 32 vCPUs, summing to 2.2 h.", "PBE+D3 single point, 12 runs (40 atoms, 96 k-points, spin-polarised, light settings): 62 s to 4.8 min each on 16 vCPUs (AMD EPYC), summing to 28 min.", "PBE+D3 relaxation, with its SCF unconverged (40 atoms, 126 k-points, spin-polarised, 1 step): 9.8 min on 16 vCPUs (AMD EPYC).", "PBE+D3 relaxation (40 atoms, 126 k-points, spin-polarised, 14 steps): 83 min on 32 vCPUs (AMD EPYC).", "PBE+D3 single point with band energies (40 atoms, 240 k-points, bands at 130 k-points, spin-polarised): 3.6 min on 16 vCPUs (Intel Xeon).", "s-dftd3, D3 dispersion energies at several volumes (40 atoms): 1 s on 4 vCPUs (AMD EPYC).", "Together these used 150 vCPU-hours."]}}